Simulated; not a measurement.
{"material": "amorphous Si₅₇B₄₃ oxide", "family": "silicate glasses and oxynitrides", "design": {"base": "B", "second": "Si", "second_percent": 57, "third": null, "third_percent": 0, "fourth": null, "fourth_percent": 0, "nitrogen": 0}, "nominal_atomic_percent": {"B": 15.44, "O": 64.09, "Si": 20.47}, "method": "One cell of this glass, which learned potentials quenched from the melt and DFT then relaxed. One cell's values scatter about the glass's. Springs kept the hot anions from pairing. So fast a quench leaves more disorder than a real glass has, and the composition may really crystallise or unmix. VASP then calculated the cells in r²SCAN+rVV10 at one k-point, without spin. A cell counts as relaxed if no force is over 0.15 eV/Å. A learned potential proposes how the ions follow a strain or a field, and directions in which it slides are pinned. That can leave one cell's modulus a fifth too high. The moduli are Voigt's averages, an upper bound. Neighbours are counted within 1.32 times the cation's usual distance to its three nearest anions, and their means are over the cations. The mean bond length averages each kind of bond's median. The formation energy is from the elements' crystals and molecules, whose runs had their own cutoff and k-meshes, with no correction. The electrons' responses are plain r²SCAN's. The spectrum is of independent electrons on a finer mesh, with the empty bands raised by HSE06's shift. Tauc's line is fitted where α is 30,000 to 200,000 per cm, and no gap is given where it ends well below the cells' lowest transitions. The index is at 633 nm, from ε∞ in a finite field, with that spectrum's dispersion.", "check_against_measurements": {"summary": "Against measurements on dense films and bulk glasses of oxides and oxynitrides, this method's mean error, and its root-mean-square error in a change, were: density 1% low and 5% (45 cases); Young's modulus 18% low and 21% (29 cases); index 1% high and 3% (34 cases); dielectric constant κ 3% low and 37% (76 cases); Tauc gap 13% low and 23% (31 cases, and 1 with no value). Over amorphous materials of all sorts, they were 1% high and 2% for 50 bond lengths, and 1% high and 13% for 53 coordination numbers. No formation energy or thermal conductivity was compared.", "properties": {"density": {"bar": "met", "least_change_taken_as_resolved": "12%"}, "Young's modulus": {"bar": "missed, with an error in a change of 21% (23% among films), against a bar of 11% and 64% for predicting no change", "least_change_taken_as_resolved": "26%"}, "refractive index": {"bar": "missed, with an error in a change of 4.1% among films, against a bar of 3.5% and 19% for predicting no change", "least_change_taken_as_resolved": "7%"}, "dielectric constant κ": {"bar": "missed, with an error in a change of 37% (45% among films), against a bar of 15% and 90% for predicting no change", "least_change_taken_as_resolved": "57%"}, "Tauc gap": {"bar": "missed, with an error in a change of 23%, against a bar of 9% and 39% for predicting no change", "least_change_taken_as_resolved": "26%"}, "mean bond length": {"bar": "missed, with an error in a change of 2.7% among films, against a bar of 2% and 22% for predicting no change", "least_change_taken_as_resolved": "4%"}, "mean coordination number": {"bar": "missed, with an error in a change of 13% (15% among films), against a bar of 10% and 69% for predicting no change", "least_change_taken_as_resolved": "17%"}}}, "atoms_in_the_cell": {"B": 16, "O": 66, "Si": 21}, "density_g_per_cm3": 1.892, "youngs_modulus_gpa": 33.682, "mean_coordination": 3.568, "mean_bond_length_angstrom": 1.53, "formation_energy_ev_per_atom": -2.777, "bulk_modulus_gpa": 19.643, "shear_modulus_gpa": 13.87, "failures": [], "structure_from_the_learned_potential": {"cubic_cell_side_angstrom": 11.626, "positions_angstrom": {"B": [[8.779, 1.001, 6.129], [4.324, 3.404, 5.271], [10.397, 3.857, 10.823], [4.009, 10.706, 1.224], [3.692, 6.518, 2.538], [8.913, 9.713, 3.807], [1.54, 9.042, 0.677], [11.103, 1.491, 6.71], [5.774, 2.51, 0.492], [1.177, 0.084, 8.008], [9.995, 0.256, 0.588], [4.205, 3.721, 7.693], [7.62, 7.39, 8.782], [3.152, 10.233, 7.635], [3.418, 5.643, 4.869], [0.892, 6.221, 9.006]], "O": [[9.836, 3.979, 3.844], [6.666, 8.37, 9.002], [11.211, 2.519, 5.791], [2.209, 5.191, 11.294], [0.097, 6.92, 9.87], [2.008, 7.862, 0.148], [5.355, 11.014, 5.052], [1.749, 9.272, 2.019], [6.891, 1.046, 3.716], [3.263, 4.702, 7.695], [4.904, 8.489, 4.45], [8.719, 2.136, 5.36], [4.941, 9.85, 1.781], [0.13, 6.221, 0.845], [6.387, 8.205, 6.498], [4.655, 3.103, 6.565], [1.706, 6.868, 8.128], [3.326, 4.296, 5.001], [0.908, 11.308, 9.277], [3.795, 10.795, 11.509], [10.581, 9.602, 9.711], [9.984, 5.161, 10.81], [2.858, 6.497, 5.789], [7.026, 8.055, 1.82], [9.928, 0.757, 6.857], [0.918, 4.847, 9.054], [9.451, 2.897, 10.627], [7.088, 6.286, 8.187], [0.069, 3.492, 11.072], [5.877, 10.733, 9.952], [2.457, 6.112, 2.127], [2.137, 11.078, 7.268], [8.863, 1.0, 0.731], [3.518, 10.044, 8.947], [10.485, 1.459, 3.494], [0.81, 11.36, 3.396], [9.975, 10.537, 4.107], [5.684, 8.489, 11.334], [3.85, 9.599, 6.66], [7.739, 0.123, 6.086], [0.891, 9.948, 11.524], [4.331, 7.022, 8.057], [2.391, 2.846, 10.082], [6.943, 2.565, 11.413], [9.149, 8.465, 3.289], [10.659, 0.185, 11.034], [3.996, 0.896, 9.521], [4.102, 6.155, 3.773], [7.624, 10.124, 4.031], [5.737, 2.353, 1.83], [8.121, 9.573, 10.751], [8.911, 7.602, 9.113], [9.878, 7.758, 11.493], [0.566, 1.16, 7.436], [8.644, 5.929, 2.459], [7.135, 6.987, 4.178], [4.586, 2.599, 11.469], [4.717, 3.302, 8.889], [7.244, 3.768, 3.438], [2.899, 10.123, 4.294], [10.477, 11.179, 1.652], [4.974, 2.762, 4.278], [8.846, 3.541, 1.416], [4.515, 7.215, 1.701], [5.506, 6.084, 5.978], [3.174, 11.425, 2.042]], "Si": [[5.803, 6.939, 7.392], [10.848, 11.543, 3.18], [5.535, 8.396, 1.31], [8.625, 4.339, 2.799], [4.252, 9.826, 5.108], [3.029, 6.268, 7.398], [2.135, 10.561, 2.954], [10.092, 2.578, 4.603], [4.274, 11.016, 9.986], [6.883, 11.41, 4.73], [11.605, 10.658, 10.4], [8.494, 2.494, 0.233], [8.015, 7.363, 2.894], [3.953, 2.431, 10.003], [9.387, 8.683, 10.253], [6.244, 2.485, 3.35], [5.943, 7.44, 5.109], [6.579, 9.336, 10.298], [1.745, 6.354, 0.705], [10.823, 6.489, 11.176], [1.422, 4.076, 10.392]]}}, "structure_relaxed_by_dft": {"cubic_cell_side_angstrom": 11.687, "positions_angstrom": {"B": [[8.826, 0.995, 5.957], [4.638, 3.475, 5.59], [10.31, 3.882, 10.91], [3.97, 10.651, 1.14], [3.615, 6.548, 2.605], [8.964, 9.893, 3.548], [1.462, 9.041, 0.596], [11.117, 1.476, 6.695], [5.68, 2.547, 0.743], [1.148, 0.022, 7.952], [10.213, 0.337, 0.49], [4.32, 3.804, 8.015], [7.622, 7.31, 8.861], [3.209, 10.362, 7.531], [3.541, 5.666, 5.003], [0.895, 6.186, 9.125]], "O": [[9.975, 4.08, 3.861], [6.635, 8.282, 9.074], [11.249, 2.575, 5.859], [2.101, 5.122, 11.472], [0.066, 6.876, 9.969], [1.946, 7.825, 0.157], [5.392, 11.154, 4.79], [1.652, 9.353, 1.927], [6.965, 1.149, 3.475], [3.384, 4.786, 7.961], [5.091, 8.582, 4.427], [8.813, 2.14, 5.195], [4.922, 9.839, 1.729], [0.045, 6.234, 0.903], [6.495, 8.358, 6.589], [4.906, 3.258, 6.916], [1.725, 6.854, 8.272], [3.657, 4.317, 5.164], [0.87, 11.177, 9.171], [3.703, 10.622, 11.487], [10.518, 9.582, 9.69], [9.949, 5.2, 10.924], [2.874, 6.445, 5.925], [6.967, 7.992, 1.862], [9.945, 0.72, 6.723], [0.935, 4.809, 9.172], [9.308, 2.964, 10.735], [7.081, 6.266, 8.175], [11.608, 3.467, 11.123], [5.827, 10.671, 10.004], [2.373, 6.144, 2.2], [2.167, 11.19, 7.193], [9.052, 1.01, 0.753], [3.532, 10.11, 8.845], [10.746, 1.584, 3.478], [0.892, 11.401, 3.484], [9.994, 10.75, 3.851], [5.67, 8.407, 11.403], [3.964, 9.801, 6.548], [7.763, 0.146, 5.859], [0.809, 9.878, 11.436], [4.354, 7.16, 8.079], [2.32, 2.77, 10.309], [6.901, 2.397, 0.13], [9.218, 8.631, 3.06], [10.693, 0.137, 10.922], [3.954, 0.845, 9.68], [4.028, 6.229, 3.844], [7.663, 10.281, 3.754], [5.539, 2.8, 2.066], [8.076, 9.525, 10.802], [8.897, 7.527, 9.225], [9.909, 7.801, 11.57], [0.479, 1.102, 7.457], [8.732, 6.014, 2.468], [7.392, 7.189, 4.298], [4.531, 2.435, 0.026], [4.682, 3.313, 9.238], [7.361, 3.919, 3.537], [2.979, 10.048, 4.15], [10.916, 11.485, 1.522], [5.354, 2.728, 4.716], [8.902, 3.551, 1.501], [4.434, 7.221, 1.733], [5.578, 6.27, 5.978], [3.163, 11.431, 1.938]], "Si": [[5.839, 7.086, 7.439], [11.045, 0.044, 3.106], [5.493, 8.355, 1.323], [8.736, 4.43, 2.846], [4.349, 9.925, 4.979], [3.064, 6.308, 7.536], [2.142, 10.578, 2.889], [10.233, 2.656, 4.582], [4.226, 10.985, 10.001], [6.926, 11.554, 4.477], [11.602, 10.617, 10.32], [8.496, 2.473, 0.356], [8.099, 7.455, 2.877], [3.887, 2.352, 10.247], [9.364, 8.667, 10.311], [6.337, 2.655, 3.465], [6.136, 7.607, 5.171], [6.533, 9.276, 10.358], [1.665, 6.342, 0.77], [10.829, 6.506, 11.273], [1.337, 4.016, 10.533]]}}, "run_times": ["melt and quench on the learned potential PET-MAD-S 1.6, 4 runs (103 atoms): 3,128 to 8,775 s each on 4 vCPUs (AMD EPYC, Intel Xeon).", "r²SCAN+rVV10 relaxation in VASP, 6 runs (103 atoms): 243 to 1,478 s each on 16 vCPUs (AMD EPYC, Intel Xeon).", "r²SCAN response to a field in VASP, 4 runs (103 atoms): 1,068 to 1,811 s each on 16 vCPUs (AMD EPYC).", "r²SCAN response to a field in VASP (again, by damped steps, as the Born charges had missed their sum rule), 4 runs (103 atoms): 1,287 to 3,135 s each on 16 vCPUs (AMD EPYC, Intel Xeon).", "r²SCAN+rVV10 force constants in VASP, 4 runs (103 atoms): 447 to 505 s each on 16 vCPUs (AMD EPYC, Intel Xeon).", "r²SCAN+rVV10 elastic constants in VASP, 6 runs (103 atoms): 625 to 2,068 s each on 16 vCPUs (AMD EPYC).", "HSE06 levels in VASP, 4 runs (103 atoms): 98 to 170 s each on 16 vCPUs (AMD EPYC, Intel Xeon).", "r²SCAN optical spectrum in VASP, 4 runs (103 atoms): 401 to 750 s each on 16 vCPUs (AMD EPYC, Intel Xeon).", "melt and quench on the learned potential PET-MAD-S 1.6 (with VASP's single points, to correct its pressure), 2 runs (103 atoms): 4,504 to 7,052 s each on 4 vCPUs (AMD EPYC)."]}